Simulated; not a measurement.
{"layers_of": "cod", "formula": "C8H12", "series": "Only the coverage changes.", "abbreviations": {"cod": "1,5-cyclooctadiene, C8H12"}, "face": "Rh(211)", "about": "Part of a network of reactions for the thermal atomic layer deposition of Rh on itself. The slab was cut from the crystal at rev-vdW-DF2's lattice (a = 3.811 Å), and is 8.4 Å thick, with its lowest 50% of atoms held. It has (111) terraces three atoms wide, between (100) steps. In rev-vdW-DF2's tests of this slab with Cl, CO and an adatom, a finer k-mesh than the energies' moved an energy of adsorption by up to 0.02 eV (1.3%), a wider cell (where the site was the same) by 0.006 eV (0.4%), and more held layers by 0.03 eV (1.7%), where the percentages are of those energies' mean size. The clean slab has no moment in rev-vdW-DF2, but r²SCAN+rVV10 has a magnetic state that is 2 meV an atom lower, which isn't used.", "method": "Plane-wave PAW DFT in our DFT code. rev-vdW-DF2 made the structures and vibrations, from starts that learned potentials proposed, and r²SCAN+rVV10, optB88-vdW and RPBE are single points on those structures. optB88-vdW is close kin to rev-vdW-DF2, so their agreement shows little. RPBE has no dispersion, so it binds large fragments too weakly, to the slab and to each other. A star marks what is adsorbed. Energies are electronic, with no zero-point energy unless they say so. PET-MAD ran with D3 dispersion. The slab is Rh72, with its lowest 36 atoms held, in a cell of 1.07 nm² by 27.5 Å, with a dipole correction. Its k-mesh is 2×2 shifted for structures and 3×3 for energies, which are extrapolated from a Gaussian smearing of 0.2 eV. Each energy had a search for lower electronic states. rev-vdW-DF2's also tested for a magnet, and the other methods have spin only where it found one. Each layer is the lowest that was found with every copy whole and touching the slab, and with no atom of the slab over about 1.8 Å from its site. It has to repeat with the cell, so an order that doesn't fit is missed. Copies may not come within bonding distance, of about 1.25 single bonds, except by metal, Si or B atoms, or as bare P. Nothing here tests a layer against breaking up, or against a compound of the film. The cell holds only a few copies, and some counts can't pack evenly in it. So where the binding jumps, and by how much, depends on the cell as well as on the ligand. ", "known_errors": ["Against 9 binding energies of H, O and small molecules on Ru, Rh and Ir, derived from measurements, the mean absolute error was 0.33 eV (29% of the mean size) in rev-vdW-DF2, 0.49 (43%) in r²SCAN+rVV10, 0.33 (29%) in optB88-vdW and 0.29 (25%) in RPBE. In rev-vdW-DF2, all of them were too strong. RPBE's error is mostly that of NH₃ and two alkanes, which it binds too weakly or not at all. In rev-vdW-DF2, 7 differences between them of over 0.2 eV (0.61 on average) were 25% off, and 100% had the right sign. So rev-vdW-DF2 missed our pass mark (0.2 eV and 25%, with differences under 50% off and 85% right in sign). Trends between faces are barely tested. No measured case had a halogen, a precursor or a large ligand, or was on Mo or a compound.", "Against the 7 densest layers seen in vacuum on Ru and Rh, the mean absolute error was 0.10 of a layer (17% of the mean size) in rev-vdW-DF2, 0.14 (23%) in r²SCAN+rVV10, 0.10 (17%) in optB88-vdW and 0.08 (14%) in RPBE. Ours end where one more molecule binds by under 30 kT, partly at assumed temperatures, and Cl's and Br's were 56% and 31% too dense in rev-vdW-DF2, though slow sticking may limit the measured ones. Against 2 measured falls of binding with coverage on Ru, the mean absolute error was 0.18 eV (41% of the mean size) in rev-vdW-DF2, 0.15 (34%) in r²SCAN+rVV10, 0.18 (40%) in optB88-vdW and 0.07 (16%) in RPBE. So rev-vdW-DF2 met our pass mark (20% in the layers, and 0.2 eV and 50% in the falls). No measured case was of a large ligand, or on Mo or a compound.", "For 42 random fragments and faces, a search twice as long from another seed differed by 0.010 eV a copy on average over 216 counts (4% of their mean change with coverage), and 0.24 at worst, where no atom of the slab had moved by over 0.8 Å. Where one had, it was 0.037 eV a copy on average over 69 counts (11% of their mean change with coverage), and 0.23 at worst.", "In 54 random cases with no spin in the narrower cells, VASP's r²SCAN+rVV10 gave the changes in a copy's mean energy with coverage within 0.011 eV of this program's on average (2.4% of their mean size), and 0.05 eV at worst."], "search": "At each count the learned potential PET-MAD began 64 to 96 relaxations, of ordered and random arrangements and of changes to the lowest. Another learned potential also ranked the lowest, with short anneals. DFT relaxed up to 5 of each count, and a lower one may exist.", "reaction": "cod(g) → cod*", "how_to_read": "A further copy's energy is the mean for those added since the row before. Structures have z from the clean slab's highest atom, and leave out H. Distances between copies leave out H.", "clean_face_in_rev-vdW-DF2": {"sides_Å": [[10.44, 0.0], [-2.09, 10.23]], "repeats_of_its_smallest_cell": 6, "work_function_eV": 5.15, "highest_atoms_Å": "Rh 5.91 0.85 -2.24; Rh 5.91 9.37 -2.24; Rh 3.82 2.55 -2.24; Rh 8.00 7.67 -2.24; Rh -0.35 5.96 -2.24; Rh 1.74 4.26 -2.24; Rh 0.00 8.52 -1.37; Rh 2.08 6.82 -1.37; Rh 0.00 0.00 -1.37; Rh 4.17 5.11 -1.37; Rh 6.26 3.41 -1.37; Rh 8.35 1.70 -1.37; Rh 2.43 9.36 -0.72; Rh 4.51 7.66 -0.72; Rh 2.43 0.84 -0.72; Rh 6.60 5.95 -0.72; Rh 8.69 4.25 -0.72; Rh 0.34 2.55 -0.72; Rh 4.83 1.66 0.00; Rh 6.92 -0.05 0.00; Rh 2.75 3.36 0.00; Rh 6.92 8.48 0.00; Rh -1.43 6.77 0.00; Rh 0.66 5.07 0.00"}, "layers": [{"copies": 1, "per_nm²": 0.9, "each_further_copy_eV": {"rev-vdW-DF2": -2.73, "r²SCAN+rVV10": -3.17, "optB88-vdW": -2.69, "RPBE": -0.95, "range": "2.22 eV, 93% of their mean size (0.48 eV without RPBE)", "signs": "agree"}, "in_rev-vdW-DF2": {"copies_by_their_bonds": {"C to 1 Rh (×4)": 1}, "bonds_to_the_slab_Å": {"C–Rh": "2.17 to 2.18"}, "mean_bader_charge_e": -0.06, "work_function_eV": 4.2, "largest_move_of_a_slab_atom_Å": 0.1, "structure_Å": "C 5.71 2.61 1.86; C 5.15 1.36 2.21; C 3.94 1.11 3.10; C 2.52 1.31 2.55; C 2.06 2.66 2.05; C 2.66 3.93 2.17; C 3.95 4.29 2.90; C 5.30 4.01 2.25"}}, {"copies": 2, "per_nm²": 1.9, "each_further_copy_eV": {"rev-vdW-DF2": -2.3, "r²SCAN+rVV10": -2.75, "optB88-vdW": -2.25, "RPBE": 0.03, "range": "2.78 eV, 152% of their mean size (0.50 eV without RPBE)", "signs": "too near zero to tell"}, "mean_of_all_copies_eV": {"rev-vdW-DF2": -2.51, "r²SCAN+rVV10": -2.96, "optB88-vdW": -2.47, "RPBE": -0.46}, "in_rev-vdW-DF2": {"copies_by_their_bonds": {"C to 1 Rh (×4)": 1, "C to 1 Rh (×3); C to 2 Rh": 1}, "bonds_to_the_slab_Å": {"C–Rh": "2.13 to 2.54"}, "to_the_nearest_other_copy_Å": "3.38", "mean_bader_charge_e": -0.19, "work_function_eV": 3.78, "largest_move_of_a_slab_atom_Å": 0.19, "structure_Å": "C 5.78 2.46 1.87; C 5.10 1.27 2.23; C 3.92 1.17 3.17; C 2.50 1.45 2.66; C 2.12 2.80 2.11; C 2.83 4.02 2.16; C 4.14 4.29 2.89; C 5.48 3.88 2.27; C -0.67 5.84 2.04; C -2.09 5.82 1.98; C -3.06 6.61 2.85; C -2.86 8.12 3.04; C -2.36 8.86 1.81; C -0.98 8.54 1.40; C 0.13 8.19 2.38; C 0.06 6.78 2.97"}}, {"copies": 3, "per_nm²": 2.8, "each_further_copy_eV": {"rev-vdW-DF2": -1.23, "r²SCAN+rVV10": -1.39, "optB88-vdW": -1.48, "RPBE": 0.21, "range": "1.69 eV, 157% of their mean size (0.25 eV without RPBE)", "signs": "differ, but only by RPBE's"}, "mean_of_all_copies_eV": {"rev-vdW-DF2": -2.08, "r²SCAN+rVV10": -2.44, "optB88-vdW": -2.14, "RPBE": -0.24}, "in_rev-vdW-DF2": {"copies_by_their_bonds": {"C to 1 Rh; C to 2 Rh; H to 1 Rh": 2, "C to 1 Rh (×4)": 1}, "bonds_to_the_slab_Å": {"C–Rh": "2.10 to 2.52", "H–Rh": "1.95 to 1.98"}, "to_the_nearest_other_copy_Å": "3.49 to 3.59", "mean_bader_charge_e": -0.16, "work_function_eV": 3.89, "largest_move_of_a_slab_atom_Å": 0.12, "structure_Å": "C 6.59 -0.12 2.17; C 6.30 1.23 1.75; C 7.14 2.36 2.31; C 7.07 2.30 3.87; C 5.66 2.14 4.36; C 4.99 0.99 4.55; C 5.49 -0.42 4.37; C 5.54 -0.91 2.89; C 7.93 9.08 1.92; C 7.68 7.68 1.91; C 6.72 7.05 2.90; C 7.17 7.46 4.33; C 8.64 7.22 4.55; C 9.65 8.06 4.27; C 9.58 9.47 3.72; C 9.34 9.56 2.18; C 3.59 4.11 1.95; C 2.83 2.96 2.27; C 1.63 2.89 3.19; C 0.23 3.17 2.65; C -0.07 4.54 2.09; C 0.71 5.72 2.17; C 1.99 5.94 2.95; C 3.34 5.53 2.35"}}, {"copies": 4, "per_nm²": 3.7, "each_further_copy_eV": {"rev-vdW-DF2": 2.37, "r²SCAN+rVV10": 2.01, "optB88-vdW": 2.43, "RPBE": 5.93, "range": "3.92 eV, 123% of their mean size (0.42 eV without RPBE)", "signs": "agree"}, "mean_of_all_copies_eV": {"rev-vdW-DF2": -0.97, "r²SCAN+rVV10": -1.32, "optB88-vdW": -1.0, "RPBE": 1.3}, "in_rev-vdW-DF2": {"copies_by_their_bonds": {"C to 1 Rh (×2)": 3, "C to 1 Rh (×2); C to 2 Rh (×2); H to 1 Rh; H to 2 Rh": 1}, "bonds_to_the_slab_Å": {"C–Rh": "2.08 to 2.30", "H–Rh": "1.78 to 1.96"}, "to_the_nearest_other_copy_Å": "2.87 to 3.12", "mean_bader_charge_e": -0.22, "work_function_eV": 3.93, "largest_move_of_a_slab_atom_Å": 0.29, "structure_Å": "C -0.08 7.21 1.78; C 1.29 6.81 1.38; C 2.41 6.54 2.39; C 2.02 6.54 3.89; C 2.15 7.91 4.46; C 1.22 8.87 4.38; C -0.15 8.74 3.81; C -0.25 8.64 2.26; C 11.17 4.06 2.02; C 11.59 2.78 1.44; C 11.17 1.47 2.08; C 9.69 1.21 1.87; C 9.06 2.05 0.77; C 8.36 3.30 1.11; C 8.59 3.99 2.43; C 10.00 4.04 2.99; C 5.63 1.62 2.26; C 4.22 1.64 2.45; C 3.64 2.75 3.31; C 4.42 2.91 4.65; C 4.57 1.67 5.47; C 5.61 0.84 5.37; C 6.76 0.98 4.40; C 6.43 0.54 2.94; C 6.28 8.26 2.35; C 6.72 6.98 1.90; C 5.75 5.83 2.09; C 5.35 5.84 3.59; C 6.51 5.77 4.54; C 7.06 6.85 5.11; C 6.59 8.26 4.89; C 7.00 8.87 3.52"}}], "denser_layers": "The search stopped once further copies bound over 3.5 eV more weakly than a lone one on PET-MAD. Beyond 3 in the cell further copies are unbound against cod(g) in every method, so those rows are forced packings. A real layer may saturate well before that.", "whether_the_methods_agree_on_further_copies": {"margin_eV": 0.05, "on_each_member's_sign": {"agree": 2, "disagree": 1, "too_close_to_tell": 1}, "on_each_pair's_order": {"agree": 6, "disagree": 0}}, "run_times": ["a search for a fragment's layers with the learned potential PET-MAD (192 atoms): 2,730 s on 16 vCPUs (AMD EPYC).", "anneals by molecular dynamics, and relaxations with a learned potential, and not DFT, 4 runs (92 to 152 atoms): 99 to 129 s each on one shared H100.", "relaxations with a learned potential, and not DFT, 4 runs (92 to 152 atoms): 2 to 3 s each on one shared H100.", "rev-vdW-DF2 relaxation of a slab in our DFT code, 18 runs (72 to 152 atoms): 34 to 497 s each on 16 vCPUs (AMD EPYC).", "rev-vdW-DF2 single point on a slab in our DFT code, with a search for lower electronic states, 6 runs (72 to 152 atoms): 21 to 633 s each on 16 vCPUs (AMD EPYC).", "r²SCAN+rVV10 single point on a slab in our DFT code, with a search for lower electronic states, 5 runs (72 to 152 atoms): 139 to 285 s each on 16 vCPUs (AMD EPYC).", "optB88-vdW single point on a slab in our DFT code, with a search for lower electronic states, 5 runs (72 to 152 atoms): 38 to 185 s each on 16 vCPUs (AMD EPYC, Intel Xeon).", "RPBE single point on a slab in our DFT code, with a search for lower electronic states, 5 runs (72 to 152 atoms): 29 to 77 s each on 16 vCPUs (AMD EPYC)."]}